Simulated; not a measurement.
{"formula": "ZnBrCl", "space_group": "Cmc2_1", "property": "effective masses", "method": {"name": "r²SCAN+rVV10 without spin–orbit coupling or phonons, as the bare bands' conductivity masses, averaged over each edge's carriers at 300 K", "program": "The DFT code and BoltzTraP2 26.3.1", "known_error": "In our tests against HSE06 with spin–orbit coupling, r²SCAN's mean masses were 8% off for the electrons of 12 semiconductors and 13% off for the holes of nine, which were mostly too light."}, "notes": ["The layers lie in the ac plane.", "A carrier's mass is the harmonic mean over directions.", "The distance to the next band is the least at one k-point, among the states within 0.1 eV of the edge.", "The remaining notes are on the crystal's structure and ground state.", "The gap of a halide in r²SCAN+rVV10 is typically 25 to 35% too narrow, by our tests."], "caution": "The crystal's structure or ground state is in some doubt; see the notes after the results.", "structure": {"cell": {"a": 3.799, "b": 14.232, "c": 5.986}, "sites": [["Zn", "4a", 0, 0.0815, 0], ["Br", "4a", 0, 0.3278, 0.3805], ["Cl", "4a", 0, 0.0697, 0.3811]], "relaxed_in": "r²SCAN+rVV10", "starting_structure": "a calculated one from the Alexandria database"}, "values": {"electron_mass_mₑ": 0.36, "electron_masses_by_direction_mₑ": {"along a": 0.3, "along b": 0.39, "along c": 0.4}, "electron_mass_within_layers_mₑ": 0.34, "electron_density_of_states_mass_mₑ": 0.35, "effective_density_of_conduction_states_at_300_K_per_cm3": 5.3e+18, "conduction_bottom_at": "Γ", "distance_to_the_next_conduction_band_eV": 1.04, "hole_mass_mₑ": 1.8, "hole_masses_by_direction_mₑ": {"along c": 0.99, "along b": 2.6, "along a": 3.2}, "hole_mass_within_layers_mₑ": 1.5, "hole_density_of_states_mass_mₑ": 2.0, "effective_density_of_valence_states_at_300_K_per_cm3": 7e+19, "valence_top_at": "Γ", "distance_to_the_next_valence_band_eV": 0.01}, "ground_state": {"method": "r²SCAN+rVV10", "program": "dft", "energy_above_hull_meV_per_atom": 3, "magnetic_order": "none"}, "notes_on_the_results": {"notes": ["The remaining notes are on the crystal's structure and ground state.", "The crystal's relaxation began in space group P2_1 with 6 atoms in the primitive cell, and ended within 0.03 Å of the higher symmetry of space group Cmc2_1.", "Learned potentials relaxed some other structures of this formula and put them higher, and DFT didn't calculate them, so one may still be lower."]}, "run_times": {"this_property": ["r²SCAN+rVV10 single point with band energies (6 atoms, 60 k-points, bands at 102 k-points): 16 s on 4 vCPUs (AMD EPYC).", "r²SCAN+rVV10 single point with band energies, 4 runs (6 atoms, 60 k-points): from 9 s to 13 s (both of those: bands at 320 k-points) on 16 vCPUs, summing to 44 s.", "BoltzTraP2, band interpolation and Boltzmann transport (6 atoms, 5 bands, 591 irreducible k-points): 7 s on 4 vCPUs (Intel Xeon).", "Together these used 13 vCPU-minutes."]}}